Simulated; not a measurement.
{"conductor": "NiSi (MnP type)", "space_group": "Pnma", "boundary": "(011) twin boundary", "disorientation_deg": 62, "guest": "P in place of Si", "series": ["The resistance that guests add to the (011) twin boundary of NiSi (MnP type)", "The resistance that P adds to conductors' grain boundaries"], "method": "Landauer transmission at zero bias between two semi-infinite perfect crystals, from plane-wave PAW DFT in our DFT code, in r²SCAN, PBEsol and LAK (the meta-GGA of Lebeda, Aschebrock and Kümmel), all on one structure. The junction's potential comes from a slab of 140 atoms, with about 15 Å or more of each crystal, k-points that span 38 Å or more, a Gaussian smearing of 0.1 eV and no search for lower electronic states. Each crystal's potential comes from a bulk run of its own. The plane waves fade out smoothly around 480 eV in r²SCAN, 360 eV in PBEsol and 570 eV in LAK. The conductance per area, G, is averaged over the electrons' energies at 300 K, with the atoms at rest, and is summed over 980 inequivalent k-points in r²SCAN, which the program refined. With G₁ and G₂ the perfect crystals' ballistic conductances, the specific resistance is 1/G − (1/G₁ + 1/G₂)/2, a formula that takes the arriving electrons' directions to be randomised. 1 fΩ m² is 10⁻¹⁵ Ω m². Those sizes and methods are of the cell with 3.01 guests per nm². The clean boundary has the same cutoffs, in its own repeat.", "structure_found_by": "The clean boundary is flat, ordered and at 0 K. 854 trials on interatomic potentials, ranked by the learned potential PET-MAD, proposed its forms, at the crystal's own composition. r²SCAN relaxed the best in a periodic bicrystal, whose boundaries are about 14 Å apart, and this is the lowest that ended soundly, or the simplest that ties with it. It was then set between two perfect crystals at r²SCAN's lattice, which were held at the offset of that bicrystal's grains, and r²SCAN relaxed the 20 Å between them again, in a slab with about 7 Å or more of each. At 1.51 guests per nm², a learned potential proposed the guest's sites, r²SCAN relaxed 3 of them, and the lowest sound one was taken. Each denser cell starts from that site in a smaller repeat, with no new search, so it needn't be the lowest form at its coverage, and whether it would form wasn't calculated. Every cell was relaxed as a bicrystal with guests at one of its two boundaries, whose grains could part and slide, and then between perfect crystals as the clean one was. The guests are an ordered array, and not a random one. The dilute guest had no moment over 0.1 μB, so no cell has spin.", "tests": "On 15 ordered grain boundaries in 11 conductors, 25 Å of each crystal in the slab changed the resistance by at most 0.5%. Relaxing a region about 10 Å thicker around each of those boundaries changed its resistance by at most 2%. As a second code, SIESTA with TBtrans repeated 200 of our smaller ordered boundaries in PBEsol, on the same structures and by the same formula. Of those, 95 had a guest, and 183 were drawn at random. It gave no result on 2 more. Our DFT code's whole resistance differed from SIESTA's by a median 1.3%, and by at most 20%. In seven null tests, in which the guest was the host's own atom in a shaken supercell, the resistance came within 1.5% of the clean boundary's, and our margin for a real change is twice that. Without the refined run, what the guests add in the main method moved by a median 0.2% of the clean boundary's resistance, and by at most 3%, in 51 cells of 19 cases. A null test at copper's coherent twin was then 3.6% off, so without that run the margin is 7% at a boundary that reflects under a tenth.", "lab_check": "We found no usable measurement of what a known amount of an impurity adds to a boundary's resistance. On elemental metals' clean boundaries this method missed its lab check, as in earlier studies, since real polycrystals resisted up to several times as much.", "the_dilute_site": {"about": "In r²SCAN, PBEsol and RPBE, on r²SCAN's structures, scaled to each method's lattice, at a fixed length and at 0 K. A negative energy favours the boundary over the guest's lowest such site in the bulk. In 20 tests, twice the area moved such an energy by about 0.04 eV on average (3 to 6% of the mean size), and by 0.2 eV at most. The lab check above isn't of these energies.", "sort": "in place of Si", "distance_from_the_boundary's_plane_A": 2.0, "segregation_energy_eV": {"r²SCAN": -0.11, "PBEsol": -0.1, "RPBE": -0.09}}, "by_coverage": [{"guests_per_nm2": 1.51, "guests'_spacing_along_their_rows_and_between_those_A": [8.3, 8.0], "doubts": ["Some of these results are doubtful; see the notes after them."], "results": {"r²SCAN": {"specific_resistance_fOhm_m2": 1.8, "conductance_per_fOhm_m2": 0.2797, "perfect_crystal's_ballistic_conductance_per_fOhm_m2": 0.563, "percent_of_channels_reflected": 50.3, "program's_estimate_of_the_k_sum's_error_in_the_conductance_percent": 0.7}, "PBEsol": {"specific_resistance_fOhm_m2": 1.74, "conductance_per_fOhm_m2": 0.2862, "perfect_crystal's_ballistic_conductance_per_fOhm_m2": 0.57, "percent_of_channels_reflected": 49.8, "program's_estimate_of_the_k_sum's_error_in_the_conductance_percent": 0.7}, "LAK": {"specific_resistance_fOhm_m2": 1.84, "conductance_per_fOhm_m2": 0.2755, "perfect_crystal's_ballistic_conductance_per_fOhm_m2": 0.559, "percent_of_channels_reflected": 50.8, "program's_estimate_of_the_k_sum's_error_in_the_conductance_percent": 0.7}}, "clean_boundary's_specific_resistance_fOhm_m2": {"r²SCAN": 1.84, "PBEsol": 1.78, "LAK": 1.89}, "added_resistance_fOhm_m2": {"r²SCAN": -0.04, "PBEsol": -0.04, "LAK": -0.04}, "added_as_percent_of_the_clean": {"r²SCAN": -2, "PBEsol": -2, "LAK": -2}, "agreement": "The change is within our margin of 3% in every method.", "in_r²SCAN": {"guest's_neighbours_within_1.25_times_its_shortest_bonds_A": {"Ni": [2.18, 2.19, 2.26, 2.31, 2.32, 2.61], "Si": [2.64, 2.66]}, "widening_over_the_clean_boundary_A": 0.01, "grains'_slide_from_the_start_A": 0.01, "largest_change_in_a_distance_under_3.5_A_from_the_start_A": 0.01, "guest's_Bader_charge_e": -0.34}, "notes_on_the_results": {"doubts": ["In r²SCAN and PBEsol and LAK this cell or the clean one lacks the second, refined self-consistent run, so their difference is less sure."]}}, {"guests_per_nm2": 3.01, "guests'_spacing_along_their_rows_and_between_those_A": [5.1, 6.5], "doubts": ["Some of these results are doubtful; see the notes after them."], "results": {"r²SCAN": {"specific_resistance_fOhm_m2": 1.86, "conductance_per_fOhm_m2": 0.2751, "perfect_crystal's_ballistic_conductance_per_fOhm_m2": 0.564, "percent_of_channels_reflected": 51.2, "program's_estimate_of_the_k_sum's_error_in_the_conductance_percent": 0.7}, "PBEsol": {"specific_resistance_fOhm_m2": 1.8, "conductance_per_fOhm_m2": 0.2812, "perfect_crystal's_ballistic_conductance_per_fOhm_m2": 0.571, "percent_of_channels_reflected": 50.7, "program's_estimate_of_the_k_sum's_error_in_the_conductance_percent": 0.7}, "LAK": {"specific_resistance_fOhm_m2": 1.9, "conductance_per_fOhm_m2": 0.2715, "perfect_crystal's_ballistic_conductance_per_fOhm_m2": 0.56, "percent_of_channels_reflected": 51.5, "program's_estimate_of_the_k_sum's_error_in_the_conductance_percent": 0.7}}, "clean_boundary's_specific_resistance_fOhm_m2": {"r²SCAN": 1.84, "PBEsol": 1.78, "LAK": 1.89}, "added_resistance_fOhm_m2": {"r²SCAN": 0.02, "PBEsol": 0.02, "LAK": 0.01}, "added_as_percent_of_the_clean": {"r²SCAN": 1, "PBEsol": 1, "LAK": 1}, "agreement": "The change is within our margin of 3% in every method.", "in_r²SCAN": {"guest's_neighbours_within_1.25_times_its_shortest_bonds_A": {"Ni": [2.19, 2.19, 2.26, 2.31, 2.31, 2.62], "Si": [2.63, 2.65]}, "widening_over_the_clean_boundary_A": 0.02, "grains'_slide_from_the_start_A": 0.06, "largest_change_in_a_distance_under_3.5_A_from_the_start_A": 0.08, "guest's_Bader_charge_e": -0.34}, "notes_on_the_results": {"doubts": ["In r²SCAN and PBEsol and LAK this cell or the clean one lacks the second, refined self-consistent run, so their difference is less sure."]}}], "the_boundary": {"about": "In r²SCAN, for the clean boundary in the periodic bicrystal. A bond joins unlike atoms within 2.94 Å. An atom is disturbed if its neighbours lie, as a root mean square, over a tenth of the shortest bond from their places in either grain.", "lattice_constants_A": [5.111, 3.345, 5.569], "energy_J_m2": 0.279, "excess_volume_A3_per_A2": 0.04, "repeat's_area_A2": 33.2, "the_boundary's_plane_is": "a glide plane", "disturbed_atoms_per_nm2": 12.0, "net_bonds_missing_per_nm2": 0.0, "shortest_distances_A": {"bicrystal": {"Ni–Ni": 2.6, "Ni–Si": 2.22, "Si–Si": 2.59}, "bulk": {"Ni–Ni": 2.64, "Ni–Si": 2.26, "Si–Si": 2.65}}}, "structure_at_3.01_guests_per_nm2": {"guest's_place_among_the_atoms_between_counted_from_0": 22, "repeat_in_the_plane_A": [[5.111, 0.0, 0.0], [0.0, 6.4961, 0.0]], "lower_crystal": {"fills_the_heights_below_A": 4.319, "vectors_A": [[5.111, 0.0, 0.0], [0.0, 6.4961, 0.0], [0.0, 1.7221, 2.8673]], "atoms_A": [["Ni", -1.237, -0.565, 5.577], ["Ni", 1.24, 2.683, 5.577], ["Ni", 3.796, 2.099, 5.927], ["Ni", 1.319, -1.149, 5.927], ["Si", -0.362, 2.325, 3.841], ["Si", 0.365, 0.799, 6.708], ["Si", 2.921, -0.792, 7.664], ["Si", 2.193, 0.734, 4.796]]}, "atoms_between_A": [["Si", 2.922, 3.969, 4.797], ["Si", 2.191, 0.722, 4.796], ["Ni", 3.873, 5.917, 5.579], ["Ni", 1.24, 2.669, 5.584], ["Ni", 3.796, 2.082, 5.921], ["Ni", 1.317, 5.331, 5.923], ["Si", 0.367, 0.784, 6.707], ["Si", 4.745, 4.032, 6.707], ["Si", 2.917, 5.689, 7.659], ["Si", 2.197, 2.443, 7.664], ["Ni", 3.872, 1.142, 8.441], ["Ni", 1.24, 4.387, 8.446], ["Ni", 1.323, 0.557, 8.795], ["Ni", 3.801, 3.809, 8.796], ["Si", 4.738, 5.771, 9.562], ["Si", 0.368, 2.499, 9.576], ["Si", 2.219, 4.165, 10.515], ["Si", 2.906, 0.928, 10.543], ["Ni", 1.243, 6.083, 11.317], ["Ni", 3.882, 2.859, 11.338], ["Ni", 3.803, 5.53, 11.688], ["Ni", 1.327, 2.323, 11.701], ["P", 0.32, 4.235, 12.362], ["Si", 4.813, 0.971, 12.437], ["Si", 2.167, 5.765, 13.43], ["Si", 2.949, 2.472, 13.458], ["Ni", 1.238, 3.804, 14.306], ["Ni", 1.258, 1.167, 14.383], ["Ni", 3.801, 4.409, 14.404], ["Ni", 3.825, 0.519, 14.397], ["Si", 0.381, 5.736, 15.343], ["Si", 4.713, 2.493, 15.345], ["Si", 2.221, 4.159, 16.307], ["Si", 2.824, 0.931, 16.35], ["Ni", 3.857, 5.496, 17.062], ["Ni", 1.191, 2.235, 17.104], ["Ni", 3.765, 2.811, 17.443], ["Ni", 1.287, 6.043, 17.453], ["Si", 0.324, 4.115, 18.223], ["Si", 4.722, 0.866, 18.228], ["Si", 2.898, 5.706, 19.17], ["Si", 2.171, 2.459, 19.184], ["Ni", 1.213, 0.511, 19.959], ["Ni", 3.847, 3.76, 19.961], ["Ni", 1.292, 4.34, 20.311], ["Ni", 3.767, 1.085, 20.324], ["Si", 4.724, 5.637, 21.091], ["Si", 0.333, 2.393, 21.091], ["Si", 2.161, 0.737, 22.048], ["Si", 2.895, 3.984, 22.046], ["Ni", 1.214, 5.285, 22.832], ["Ni", 3.845, 2.035, 22.835], ["Ni", 1.29, 2.623, 23.172], ["Ni", 3.769, 5.87, 23.173], ["Si", 4.719, 3.923, 23.957], ["Si", 0.34, 0.675, 23.957]], "upper_crystal": {"fills_the_heights_above_A": 24.435, "vectors_A": [[-5.111, 0.0, 0.0], [0.0, -6.4961, 0.0], [0.0, -1.7221, 2.8673]], "atoms_A": [["Ni", 6.323, 5.301, 22.826], ["Ni", 3.846, 2.053, 22.826], ["Ni", 1.29, 2.637, 23.177], ["Ni", 3.767, 5.885, 23.177], ["Si", 5.448, 2.411, 21.09], ["Si", 4.72, 3.937, 23.958], ["Si", 2.165, 5.528, 24.913], ["Si", 2.892, 4.002, 22.046]]}}, "run_times": ["r²SCAN relaxation between two leads, in our DFT code (96 atoms): 15 s on one H200.", "r²SCAN relaxation of a bicrystal and its third vector, in our DFT code, 4 runs (80 to 160 atoms): 22 to 117 s each on 32 vCPUs (AMD EPYC, AMD EPYC 9755, Intel Xeon).", "r²SCAN relaxation between two leads, in our DFT code, 2 runs (96 to 192 atoms): 192 to 398 s each on 32 vCPUs (Intel Xeon).", "r²SCAN transmission in our DFT code, 3 runs (140 to 280 atoms): 1,315 to 5,068 s each on 32 vCPUs (AMD EPYC, Intel Xeon).", "PBEsol transmission in our DFT code, 3 runs (140 to 280 atoms): 1,301 to 11,460 s each on 32 vCPUs (AMD EPYC 9755, Intel Xeon).", "LAK transmission in our DFT code, in which at least one calculation stopped for want of memory (280 atoms): 1,001 s on 32 vCPUs (AMD EPYC 9755).", "LAK transmission in our DFT code, 2 runs (140 to 280 atoms): 3,625 to 12,056 s each on 32 vCPUs (AMD EPYC 9755, Intel Xeon).", "LAK transmission in our DFT code (140 atoms): 76 s on one H100."]}